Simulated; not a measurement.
{"formula": "Ir6Ga5Al", "space_group": "Immm", "property": "orbital make-up of the electronic states", "method": {"name": "r²SCAN, with Löwdin's projections of the states", "program": "our DFT code", "known_error": "In our tests on 61 crystals, our DFT code and VASP agreed within 0.05 eV on a centre and 1 point on a share nine times in ten, but another choice of orbitals often changes a share by 10 to 60% of itself, and typically moves a centre by 0.1 eV, or by 0.3 for an early metal's d and 0.7 for a metal's p."}, "notes": ["Our DFT code projects the states on free atoms' orbitals, made orthogonal by Löwdin's method, and our own script averages over energy, so counts and shares are approximate.", "A shell's centre is the mean energy of the middle 80% of its filled states, over all its element's atoms, and its marks are the means around their 10% and 90% points. Its count includes its share of the bonds, so a formally empty shell has one too.", "Energies are from the Fermi level, and states are counted down to −12 eV, or −17 for Ga 4s, Ga 4p and Al 3p. A shell may have gaps between its marks, so its centre is a mean and needn't be a level. Weight in a distant band can pull a mark far out, and the centre too.", "Densities of states are of both spins, and are converged to about 5%, except beside narrow peaks and in dips. Those at the Fermi level are averaged over about 0.1 eV, so beside a steep edge they take in its tail.", "The rest of the states lies in shells that aren't named, such as most elements' outer s, or in no orbital, as between the atoms. Most metals' empty p shells aren't projected on, so their neighbours' counts and shares take in part of that weight.", "These states are calculated without spin–orbit coupling, which would split Ir 5d."], "structure": {"cell": {"a": 4.268, "b": 6.048, "c": 12.815}, "sites": [["Ir", "4g", 0, 0.2508, 0], ["Ir", "8l", 0, 0.2495, 0.3337], ["Ga", "2b", 0, 0.5, 0.5], ["Ga", "4i", 0, 0, 0.1669], ["Ga", "4j", 0.5, 0, 0.3348], ["Al", "2c", 0.5, 0.5, 0]], "relaxed_in": "r²SCAN", "starting_structure": "a calculated one from the Alexandria database"}, "values": {"filled_shells": {"Ir 5d": {"electrons_per_atom": 8.1, "centre_eV": -3.92, "lower_mark_eV": -6.8, "upper_mark_eV": -2.0}, "Ga 4s": {"electrons_per_atom": 1.0, "centre_eV": -9.01, "lower_mark_eV": -11.6, "upper_mark_eV": -5.0}, "Ga 4p": {"electrons_per_atom": 2.2, "centre_eV": -5.83, "lower_mark_eV": -10.0, "upper_mark_eV": -2.4}, "Al 3p": {"electrons_per_atom": 2.1, "centre_eV": -5.82, "lower_mark_eV": -10.2, "upper_mark_eV": -2.3}}, "states_at_the_fermi_level_per_eV_per_atom": 0.27, "mean_states_per_eV_per_atom_in_ranges_from_the_fermi_level": {"−1.5 to 0 eV": 0.17, "−0.3 to 0 eV": 0.19, "0 to 0.3 eV": 0.71, "0 to 1.5 eV": 0.51}, "shares_at_the_fermi_level_percent": {"Ir 5d": 69, "Ga 4p": 13, "Ga 4s": 9, "Al 3p": 2, "the rest": 7}, "states_at_the_fermi_level_per_eV_per_atom_of_its_element": {"Ir 5d": 0.37, "Ga 4s": 0.058, "Ga 4p": 0.081, "Al 3p": 0.072}}, "ground_state": {"method": "r²SCAN", "program": "our DFT code", "energy_above_hull_meV_per_atom": 15, "magnetic_order": "none"}, "notes_on_the_results": {"notes": ["Within 1.5 eV of the Fermi level the density of states, per eV and atom and averaged over about 0.1 eV, is highest (0.98) at +0.25 eV. It stays above half of that from +0.08 to +0.68 eV. Within 1.5 eV of the Fermi level it is lowest (0.13) at −0.45 eV."]}, "run_times": {"this_property": ["Our DFT code, r²SCAN single point with density of states (12 atoms, 9×9×9 k-mesh, 16×16×16 k-mesh for the density of states): 54 s on 16 vCPUs (AMD EPYC)."]}}